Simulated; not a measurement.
{"formula": "NiSnAs", "space_group": "P2_1/c", "property": "electric field gradients and quadrupole couplings", "method": {"name": "r²SCAN", "program": "our DFT code", "known_error": "In our tests on 74 crystals, 83 quadrupole couplings of various elements lay typically 10% from the measured ones, and within 25% four times in five, though small ones can be far off."}, "notes": ["The gradients are for atoms at rest. Vzz is the tensor's principal value of largest size. A coupling is the size of eQVzz/h, for the isotope's tabulated quadrupole moment Q (Stone, IAEA, INDC(NDS)-0833, 2021).", "Spin–orbit coupling is left out, which can move the gradients at and beside Sn. In our tests it moved some heavy elements' by next to nothing, and Bi's in Bi₂Se₃ by over half.", "The gradient at Ni is less sure than the known error says. In our repeats of gradients over 0.3 × 10²¹ V/m² that passed our other checks, our DFT code's and VASP's sizes differed by over a quarter at 17 of 48 sites of Ni and 12 of 44 of Ir, against 4% of all others."], "caution": "Some of these results are doubtful; see the notes after them.", "structure": {"cell": {"a": 6.27, "b": 6.205, "c": 6.296, "beta": 117.91}, "sites": [["Ni", "4e", 0.2076, 0.0149, 0.2088], ["Sn", "4e", 0.3456, 0.6376, 0.1397], ["As", "4e", 0.1533, 0.1384, 0.8351]], "relaxed_in": "r²SCAN", "starting_structure": "a calculated one from the Alexandria database"}, "values": {"sites": {"Ni": {"Vzz_1e21_V_per_m2": -2.6, "asymmetry": 0.3, "isotope": "61Ni", "quadrupole_coupling_size_MHz": 10.2, "highest_NQR_line_MHz": 5.16}, "Sn": {"Vzz_1e21_V_per_m2": -9.23, "asymmetry": 0.46}, "As": {"Vzz_1e21_V_per_m2": 12.8, "asymmetry": 0.56, "Vzz_axis": "at 60° to its shortest bond (to Ni)", "isotope": "75As", "quadrupole_coupling_size_MHz": 96.3, "highest_NQR_line_MHz": 50.6}}}, "ground_state": {"method": "r²SCAN", "program": "our DFT code", "energy_above_hull_meV_per_atom": 0, "magnetic_order": "none"}, "notes_on_the_results": {"notes": ["By Löwdin's projections, As's p orbital along the axis of Vzz holds 1.10 electrons, and the two across it 1.26 each on average. These counts move charge from anions to cations, so they compare only between sites with like neighbours, and to about 0.03 electron. In our tests an imbalance of under 0.2 electron followed the gradient poorly.", "At Ni and Sn, a coarser mesh of k-points may change the gradient by up to a quarter, or by 0.04 × 10²¹ V/m² where it is small."]}, "run_times": {"this_property": ["Our DFT code, r²SCAN single point with electric field gradients, 2 runs (12 atoms): 22 s (384 k-points) and 34 s (840 k-points) on 16 vCPUs (AMD EPYC).", "Our DFT code, r²SCAN single point (12 atoms, 384 k-points): 25 s on 16 vCPUs (AMD EPYC).", "Together these used 22 vCPU-minutes."]}}